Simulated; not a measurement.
{"formula": "Zr3GeO", "space_group": "Cmcm", "property": "relaxed structure and formation energy", "method": {"name": "r²SCAN", "program": "dft", "known_error": "On compounds other than oxides and halides in our tests, it missed measured formation enthalpies by 0.06 eV per atom and volumes by 1.6% on average. Its competing phases and elements may have used one too. Put on one zero, their energies agreed within 0.13 meV per atom in nine of ten, but about one magnetic run in fifty ended in another state."}, "notes": ["A learned potential took the relaxation's first steps, and DFT finished it. No distortion of lower symmetry was looked for, except any that an order of spins or orbitals brings, so the crystal may be unstable against one.", "The hull is built from a list of measured and predicted phases of these elements, in the same method. Most of those were relaxed by a learned potential and then loosely by DFT, which in a few left the potential's cell as it was.", "In our tests the cohesive energies of 22 transition metals missed by 0.4 eV per atom on average, and a compound carries its elements' errors in proportion.", "The states at the Fermi level are averaged over about 0.1 eV.", "A label such as Zr1 counts that element's sites, in the structure's order.", "The formation energy is relative to ω-Zr (lower in r²SCAN than its usual form), diamond Ge and O₂ molecules.", "Our list of phases has no other structure of this formula, so none was compared."], "structure": {"cell": {"a": 3.544, "b": 11.077, "c": 8.553}, "sites": [["Zr", "4c", 0, 0.0577, 0.25], ["Zr", "8f", 0, 0.3637, 0.0536], ["Ge", "4c", 0, 0.7462, 0.25], ["O", "4a", 0, 0, 0]], "relaxed_in": "r²SCAN", "before_relaxation": {"source": "a calculated one from the Open Quantum Materials Database", "space_group": "Cmcm", "cell": {"a": 3.55, "b": 11.08, "c": 8.612}, "sites": [["Zr", "4c", 0, 0.0568, 0.25], ["Zr", "8f", 0, 0.3642, 0.0538], ["Ge", "4c", 0, 0.7466, 0.25], ["O", "4a", 0, 0, 0]]}}, "values": {"formation_energy_eV_per_atom": -1.619, "energy_above_hull_meV_per_atom": 27, "cohesive_energy_eV_per_atom": 6.38, "band_gap_eV": 0.0, "states_at_fermi_level_per_eV_per_atom": 0.35, "unenhanced_sommerfeld_coefficient_mJ_per_K2_per_mol_of_atoms": 0.83, "density_g_per_cm3": 7.17, "volume_Å3_per_atom": 16.79, "magnetic_order": "none", "dimensions_of_bonding": 3, "is_polar": false, "nearest_neighbours_Å": {"Zr–O": 2.23, "Zr–Ge": 2.74}, "neighbours": {"Zr1": "2 O at 2.23 Å (147° apart), 2 Ge at 2.74 Å and 10 Zr (4 at 3.25, 4 at 3.26 and 2 at 3.54 Å) [1 more Ge at 3.45 Å]", "Zr2": "2 O at 2.37 Å (97° apart), 3 Ge (2 at 2.77 and 1 at 2.87 Å) and 10 Zr at 3.16 to 3.54 Å", "Ge": "8 Zr (2 at 2.74, 4 at 2.77 and 2 at 2.87 Å)", "O": "6 Zr (2 at 2.23 and 4 at 2.37 Å) [OZr₆ octahedron, angles 83 to 97°]"}, "shortest_distances_of_other_pairs_Å": {"Ge–Ge": 3.54}, "lowest_mixture_of_other_formulas": [{"formula": "Zr2Ge", "space_group": "I4/mcm", "share_of_atoms": 0.6, "formation_energy_eV_per_atom": -0.806, "structure_is_by_analogy": true}, {"formula": "ZrO", "space_group": "P-62m", "share_of_atoms": 0.4, "formation_energy_eV_per_atom": -2.905, "structure_is_by_analogy": true}], "energy_above_that_mixture_meV_per_atom": 27}, "notes_on_the_results": {"notes": ["The relaxed crystal is itself among the listed phases, one from OQMD.", "No lower state came from starting with parallel spins."]}, "run_times": {"relaxation_and_ground_state": ["The learned potential PET-MAD, first guess at the structure, which DFT may not use (10 atoms): 15 s on 4 vCPUs (AMD EPYC).", "r²SCAN single point, 5 runs (10 atoms): from 7 s (81 k-points, spin-polarised) to 18 s (576 k-points) on 4 vCPUs (AMD EPYC), summing to 63 s.", "r²SCAN relaxation, 2 runs (10 atoms): 8 s (288 k-points, 6 steps) and 15 s (576 k-points, 3 steps) on 16 vCPUs (AMD EPYC).", "r²SCAN single point with band energies (10 atoms, 288 k-points, bands at 238 k-points): 13 s on 16 vCPUs (AMD EPYC).", "Together these used 15 vCPU-minutes."]}}